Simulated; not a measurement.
{"formula": "ZrAg2", "space_group": "I4/mmm", "property": "optical response and colour of a metal", "method": {"name": "r²SCAN", "program": "dft", "known_error": "In our tests on 21 metals, its reflectance near 633 nm missed the measured one by 4 percentage points in the median, but by 19 to 28 in copper, TiN and AuAl₂, and in an earlier test by 38 in VN."}, "notes": ["The spectrum is that of independent particles, without local fields or spin–orbit coupling. The free electrons' damping isn't calculated, but taken as 0.1 eV. The transitions between bands are smeared by 0.1 eV, and their lifetimes, which would smooth peaks and dips, are left out.", "A reflectance is a flat surface's at normal incidence, and the colour is that of its mirror reflection in daylight. They and ε are means over polarisations. The film is free-standing and has that mean ε, and the sunlight is AM1.5G. The sphere is far smaller than the wavelength, and a value for a range is a mean over photon energy.", "r²SCAN puts the filled d bands of Ag too high, so any transitions from them begin too low, in a true metal by some tenths of an eV. These are the figures of the magnetic order that is given, and can change much with that order. The plasma energy and colour can be far off if the moments are false.", "The lowest plasmon is taken as the first energy at which ε₁ rises through zero with an ε₂ under 2, or under 5 if that zero is sharp. The strongest peak of energy loss can lie far higher. Over 8 eV ε₁ often grazes zero, so the plasmon can be many eV wide, and another zero could have counted. Its energy hasn't been tested against measurement.", "The remaining notes are on the crystal's structure and ground state.", "A real form can lie above another if it is made at high pressure or temperature. DFT can also misrank two forms, as r²SCAN puts rutile above anatase, and hcp Co above bcc.", "r²SCAN can give a metal moments that are too large, or that the real one lacks, and can choose the wrong order."], "caution": "The crystal's structure or ground state is in some doubt; see the notes after the results.", "values": {"unscreened_plasma_energy_of_free_electrons_eV": 2.96, "least_unscreened_plasma_energy_over_polarisations_eV": 2.36, "polarisation_of_plasmon_and_onset": "across c", "lowest_plasmon_eV": 11.04, "interband_onset_eV": null, "reflectance_percent": {"450 nm": 48, "550 nm": 55, "633 nm": 57, "650 nm": 57}, "permittivity_at_633_nm": {"ε1": -2.2, "ε2": 24}, "interband_ε2": {"0.5 eV": 26, "0.75 eV": 32, "1 eV": 32, "1.25 eV": 29, "1.5 eV": 29, "2 eV": 23, "3 eV": 8.7, "5 eV": 9.3}, "plasmonic_quality_−ε1/ε2_at_633_nm": 0.09, "colour_CIELAB": {"L*": 79, "a*": -1, "b*": 7, "C*": 7}, "sunlight_absorbed_by_an_opaque_piece_percent": 45, "daylight_through_a_10_nm_film_percent": 26, "width_of_hyperbolic_range_eV": 0.0, "absorption_of_a_small_sphere_in_water_um2_per_um3": {"400 to 700 nm": 19, "700 to 1350 nm": 4.5}, "mean_interband_ε2_from_800_to_2500_nm": 30}, "structure": {"cell": {"a": 3.537, "c": 9.062}, "sites": [["Zr", "2a", 0, 0, 0], ["Ag", "4e", 0, 0, 0.3276]], "relaxed_in": "r²SCAN", "starting_structure": "a calculated one from the Materials Project"}, "ground_state": {"method": "r²SCAN", "program": "dft", "energy_above_hull_meV_per_atom": 37, "magnetic_order": "antiferromagnetic"}, "notes_on_the_results": {"notes": ["The free electrons' plasma energy is 2.96 eV (3.2 across c and 2.4 along c). The plasmon is given for light polarised across c, where the crystal conducts best. That polarisation's ε₁ first rises through zero at 0.56 eV, but with an ε₂ of 27 that is too damped to count as a plasmon. The lowest zero that is sharp, or has little loss, is the plasmon at 11.04 eV.", "Up to 8 eV, the mean ε₂ of the transitions between bands has local peaks of 34 at 1.1 eV and 12 at 4.6 eV. For light polarised across c, the ε₂ of the transitions between bands is already over 1 at 0.3 eV, the lowest energy that is looked at, so no onset is given. A clear window, in which it stays under 1 just above the plasmon, is looked for only where the plasmon lies under 5 eV.", "At 633 nm, by axis, ε is −0.67 + 18i across c and −5.3 + 34i along c. Depending on the polarisation, it reflects 53% across c and 65% along c, a contrast of 12 points.", "The absorption of a small sphere of it in water has no strong, clear peak between 0.5 and 5 eV, but rises to 54 μm² per μm³ by 5 eV. The sphere's plasmon needs ε₁ near −3.5 and a small ε₂.", "From 2.21 eV to 3.48 eV, ε₁ is negative for one polarisation and positive for another, and that is the widest of several such stretches. But to count as hyperbolic it has to be larger in size than ε₂ in both, and no such range is 0.05 eV wide. Within that stretch it comes nearest at 3.17 eV, where ε is 3.5 + 9.8i across c and −2.1 + 5.9i along c.", "The remaining notes are on the crystal's structure and ground state.", "Another structure of this formula, one from Alexandria in space group P6/mmm, lies 17 meV per atom below the crystal."]}, "run_times": {"this_property": ["r²SCAN single point with independent-particle optics (6 atoms, 2,000 k-points, 44 empty bands, spin-polarised): 9.4 min on 16 vCPUs (Intel Xeon)."]}}